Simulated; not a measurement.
{"formula": "Sr4Ru3O10", "space_group": "Cmce", "property": "magnetocrystalline anisotropy and orbital moments", "method": {"name": "r²SCAN with spin–orbit coupling, by second variation with a local stand-in for r²SCAN's exchange–correlation kernel in the spins' response", "program": "dft", "known_error": "On 20 ferromagnetic metals in our tests, given their measured structures and orders, it had the measured easy direction for 15 and the anisotropy constant within a factor of two for 10, but another order can reverse its sign."}, "notes": ["These values belong to the calculated collinear order, which may well not be the real one, and another order would have others.", "The finest k-mesh has 800 points, with 234 empty bands and a smearing of 0.1 eV.", "An element's sites are numbered as they come in the structure.", "The remaining notes are on the crystal's structure and ground state.", "Without a U, r²SCAN can turn an insulating oxide or halide with moments into a metal.", "r²SCAN can give a metal moments that are too large, or that the real one lacks, and can choose the wrong order."], "caution": "The crystal's structure or ground state is in some doubt; see the notes after the results.", "values": {"anisotropy_constant_MJ_per_m3": null}, "structure": {"cell": {"a": 28.708, "b": 5.509, "c": 5.509}, "sites": [["Sr", "8d", 0.2961, 0, 0], ["Sr", "8d", 0.4303, 0, 0], ["Ru", "4a", 0, 0, 0], ["Ru", "8d", 0.1401, 0, 0], ["O", "8d", 0.0686, 0, 0], ["O", "8d", 0.2104, 0, 0], ["O", "8f", 0, 0.2031, 0.2969], ["O", "16g", 0.1389, 0.2145, 0.7146]], "relaxed_in": "r²SCAN", "starting_structure": "a measured one from the Crystallography Open Database"}, "ground_state": {"method": "r²SCAN", "program": "dft", "energy_above_hull_meV_per_atom": 0, "magnetic_order": "ferromagnetic", "kind_of_order_is_decided_in_this_method": false}, "notes_on_the_results": {"notes": ["None of the figures below is given as a value, since it is an oxide or a halide that comes out as a metal, which is often false and then spoils the anisotropy.", "Spin–orbit coupling is added to the collinear state by second variation. In r²SCAN the spin moments within atomic spheres are Ru1 1.19, Ru2 1.07, O1 0.18, O2 0.04, O3 0.16, O4 0.18 μB. The net spin moment gives μ₀M = 0.32 T.", "The easiest direction comes out as a. Spins along b cost 0.170 meV per magnetic atom more, and along c, the hardest, 0.179. The barrier between the first two is K = 0.376 MJ/m³, to within about 0.093 from the k-points and their smearing.", "Orbital moments within atomic spheres, in second variation, with the spins along a and then along b, and positive where parallel to the atom's spin: Ru1 0.021 and 0.016; Ru2 0.029 and 0.024; O1 0.000 and 0.006; O2 0.002 and 0.003; O3 0.005 and 0.005; O4 0.006 and 0.004 μB.", "The remaining notes are on the crystal's structure and ground state.", "The magnetic order is undecided, since the lowest states are too close to rank with confidence.", "The ground state leaves out spin–orbit coupling, which is strong on Ru, and can change or remove the moments, and with them the order and any gap."]}, "run_times": {"this_property": ["r²SCAN single point with force-theorem magnetic anisotropy, 2 runs (34 atoms, 100 k-points, spin-polarised): 2.8 min and 8.4 min (800-point k-mesh for the non-self-consistent bands) on 16 vCPUs.", "pymatgen, Ewald sums of magnetic dipoles: 1 s on 4 vCPUs (Intel Xeon).", "Together these used 3.0 vCPU-hours."]}}